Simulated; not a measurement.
{"formula": "PuPO4", "space_group": "P2_1/c", "property": "relaxed structure and formation energy", "method": {"name": "r²SCAN+U (U = 1 eV on Pu)", "program": "dft", "known_error": "On 18 oxides and halides of Np and Pu in our tests, each left out of the fit of its elements' energies, it missed measured formation enthalpies by 0.04 eV per atom on average, but, partly against estimated enthalpies, it put some halides 0.05 to 0.27 too low."}, "notes": ["A learned potential took the relaxation's first steps, and DFT finished it. No distortion of lower symmetry was looked for, except any that an order of spins or orbitals brings, so the crystal may be unstable against one.", "The values with spin–orbit coupling rest on a further run, with no atom moved and the spins started along c. All the others leave it out.", "The hull is built from a list of measured and predicted phases of these elements, in the same method. Most of those were relaxed by a learned potential and then loosely by DFT, which in a few left the potential's cell as it was.", "The energies of the metals with a U, and of O₂, F₂ and Cl₂, each have a shift that is fitted to measured formation enthalpies.", "The density takes Pu's mass number as 244.", "A label such as O1 counts that element's sites, in the structure's order.", "The formation energy is relative to Pu's fitted energy, black P (measured enthalpies usually start from red P or else from white P, which lies higher) and O₂'s fitted energy.", "Our list of phases has no other structure of this formula, so none was compared.", "The moments on plutonium are the spins alone, without the orbital moment, which opposes the spin and is usually as large or larger. The real moments on plutonium, and their order, may be quite different, or they may vanish. With five 5f electrons plutonium's real moment is about 1 μB at most, and with six it is zero, so a larger spin here doesn't mean a larger real moment.", "Plutonium has no stable isotope, so this crystal is radioactive.", "The formation energy isn't corrected for spin–orbit coupling.", "In our tests on NpO₂ and PuO₂, the gap in r²SCAN+U was 0.9 to 1.4 eV too narrow (against the measured gaps in McCleskey et al., J. Appl. Phys. 113, 013515, 2013).", "With spin–orbit coupling a gap in r²SCAN+U is usually too narrow, so it needn't be nearer the real one than the gap without.", "r²SCAN+U can choose the wrong magnetic order, or give one to a crystal that really has none."], "caution": "Some of these results are doubtful; see the notes after them.", "values": {"formation_energy_eV_per_atom": -3.209, "energy_above_hull_meV_per_atom": 0, "band_gap_eV": 1.85, "gap_is_direct": false, "least_direct_gap_eV": 1.89, "density_g_per_cm3": 7.59, "volume_Å3_per_atom": 12.36, "magnetic_order": "antiferromagnetic", "kind_of_order_is_decided_in_this_method": false, "net_moment_μB_per_formula_unit": 0.0, "band_gap_with_spin_orbit_eV": 1.71, "dimensions_of_bonding": 3, "is_polar": false, "nearest_neighbours_Å": {"P–O": 1.53, "Pu–O": 2.41}, "neighbours": {"Pu": "9 O at 2.41 to 2.75 Å [1 more O at 3.16 Å]", "P": "4 O (1 at 1.53, 2 at 1.54 and 1 at 1.55 Å)", "O1": "1 P at 1.55 Å and 3 Pu (1 at 2.61, 1 at 2.63 and 1 at 2.75 Å)", "O2": "1 P at 1.54 Å and 2 Pu at 2.44 and 2.51 Å", "O3": "1 P at 1.54 Å and 2 Pu at 2.46 and 2.57 Å", "O4": "1 P at 1.53 Å and 2 Pu at 2.41 and 2.50 Å"}, "lowest_mixture_of_other_formulas": [{"formula": "Pu2O(PO4)2", "space_group": "Cmce", "share_of_atoms": 0.867, "formation_energy_eV_per_atom": -3.032, "structure_is_by_analogy": true}, {"formula": "PuO2", "space_group": "Fm-3m", "share_of_atoms": 0.1, "formation_energy_eV_per_atom": -3.613, "structure_is_from": "the Materials Project"}, {"formula": "P", "share_of_atoms": 0.033}], "energy_above_that_mixture_meV_per_atom": -220}, "measured": ["Measured: density 7.55 g/cm³ (monoclinic)."], "structure": {"cell": {"a": 6.433, "b": 7.029, "c": 8.143, "beta": 126.35}, "sites": [["Pu", "4e", 0.1838, 0.1654, 0.286], ["P", "4e", 0.3053, 0.6654, 0.1914], ["O", "4e", 0.1121, 0.6671, 0.6124], ["O", "4e", 0.1926, 0.509, 0.2498], ["O", "4e", 0.3306, 0.6062, 0.0218], ["O", "4e", 0.4176, 0.2187, 0.1313]], "relaxed_in": "r²SCAN+U (U = 1 eV on Pu)", "before_relaxation": {"source": "a calculated one from the Materials Project", "space_group": "P2_1/c", "cell": {"a": 6.42, "b": 7, "c": 8.123, "beta": 126.46}, "sites": [["Pu", "4e", 0.1823, 0.1651, 0.2849], ["P", "4e", 0.3068, 0.6654, 0.1928], ["O", "4e", 0.1143, 0.6661, 0.6141], ["O", "4e", 0.1935, 0.5088, 0.2506], ["O", "4e", 0.3312, 0.6062, 0.0227], ["O", "4e", 0.4155, 0.2182, 0.1294]]}}, "notes_on_the_results": {"notes": ["The lowest orders that were compared lie within 1 meV per magnetic atom of each other, so in this method the crystal would order only below about 10 K, if at all, unless other pairs of spins couple more strongly.", "The relaxed crystal is itself among the listed phases, one from the Materials Project, and the Materials Project or the COD lists a sample in its space group.", "The magnetic order is undecided, since the lowest states are too close to rank with confidence.", "Occupations of the f shells' natural orbitals, out of 1 for each spin, with U = 1 eV on Pu: Pu, majority 0.99 × 5, 0.05 × 2 and minority 0.04 × 2, 0.02 × 2, 0.01 × 3. These 5f orbitals are found without spin–orbit coupling, which would mix them, so the real states are combinations of them.", "The electrons with a U may settle in several states, and this is the lowest that a search found in this cell.", "The band gap is indirect, from Γ to the zone-boundary point k = (0.5, 0, 0). The least direct gap lies at Γ. Here k is in the reciprocal axes of the conventional cell."]}, "run_times": {"relaxation_and_ground_state": ["The learned potential PET-OMat, first guess at the structure, which DFT may not use (24 atoms): 12 s on 4 vCPUs (Intel Xeon).", "r²SCAN+U single point, 7 runs (24 atoms, spin-polarised): from 46 s (3×3×3 k-mesh, light settings) to 1.7 min (36 k-points, light settings) on 4 vCPUs (AMD EPYC), summing to 8.9 min.", "r²SCAN+U single point, 15 runs (spin-polarised): from 20 s (24 atoms, 40 k-points, light settings) to 3.4 min (24 atoms, 126 k-points) on 16 vCPUs (AMD EPYC), summing to 12 min.", "r²SCAN+U search for the lowest filling of the orbitals, 2 runs (24 atoms, 8 k-points, spin-polarised, light settings): 40 s to 1.9 min each on 4 vCPUs (AMD EPYC).", "r²SCAN+U relaxation (24 atoms, 36 k-points, spin-polarised, 8 steps): 3.1 min on 16 vCPUs (AMD EPYC).", "r²SCAN+U single point with band energies, 3 runs (24 atoms, spin-polarised): from 32 s (3×3×3 k-mesh, bands at 13 k-points) to 2.5 min (126 k-points, bands at 99 k-points) on 16 vCPUs (AMD EPYC), summing to 4.7 min.", "r²SCAN+U+SOC single point with band energies, 2 runs (24 atoms, 3×3×3 k-mesh): 4.5 min (bands at 13 k-points) and 18 min (with a search for the band edges over many further k-points) on 16 vCPUs (AMD EPYC).", "Together these used 12 vCPU-hours."]}}